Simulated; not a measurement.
{"formula": "Y2Zn5Al", "space_group": "Cmcm", "property": "plasma frequency and Fermi velocity", "method": {"name": "r²SCAN", "program": "The DFT code and BoltzTraP2 26.3.1", "known_error": "In our tests on 28 metals, its plasma frequencies missed the measured ones by 13% in the median and were mostly too high, most of all in the magnets Fe and FeSn, at 1.7 and 2.6 times the measured."}, "notes": ["BoltzTraP2 interpolated the bands from 2208 irreducible k-points. The sums over the Fermi surface are at 300 K, without spin–orbit coupling. The plasma frequency is Drude's, unscreened. All electrons are taken to have one mean free path λ, which isn't calculated. Correlations that make electrons heavier are left out."], "values": {"plasma_frequency_eV": 3.26, "rms_fermi_velocity_1e5_m_per_s": 3.83, "resistivity_times_mean_free_path_1e-16_ohm_m2": 19.7, "lowest_plasma_frequency_eV": 2.5, "highest_plasma_frequency_eV": 3.75, "resistivity_times_mean_free_path_along_best_axis_1e-16_ohm_m2": 15.4, "resistivity_times_mean_free_path_along_worst_axis_1e-16_ohm_m2": 30.1}, "structure": {"cell": {"a": 4.296, "b": 15.812, "c": 8.832}, "sites": [["Y", "4a", 0, 0, 0], ["Y", "4c", 0, 0.2005, 0.25], ["Zn", "4c", 0, 0.3975, 0.25], ["Zn", "8f", 0, 0.1879, 0.6077], ["Zn", "8f", 0, 0.3508, 0.5202], ["Al", "4c", 0, 0.5549, 0.25]], "relaxed_in": "r²SCAN", "starting_structure": "a calculated one from the Alexandria database"}, "ground_state": {"method": "r²SCAN", "program": "dft", "energy_above_hull_meV_per_atom": 14, "magnetic_order": "none"}, "notes_on_the_results": {"notes": ["The plasma frequency is 3.75 eV along a, 3.39 along c and 2.50 along b, with a root mean square of 3.26. On their own k-mesh, these sums have 0.52 states per eV and atom at the Fermi level.", "The resistivity times λ is 15.4 × 10⁻¹⁶ Ω m² along a, 18.5 along c and 30.1 along b, with a harmonic mean of 19.7."]}, "run_times": {"this_property": ["r²SCAN single point with band energies, 10 runs (16 atoms, 160 k-points): from 10 s (bands at 64 k-points) to 63 s (bands at 1,104 k-points) on 16 vCPUs (AMD EPYC), summing to 6.2 min.", "BoltzTraP2, band interpolation and Boltzmann transport, 5 runs (16 atoms, 10 bands): from 3 s (64 irreducible k-points) to 26 s (2,208 irreducible k-points) on 4 vCPUs (Intel Xeon), summing to 42 s.", "Together these used 1.7 vCPU-hours."]}}